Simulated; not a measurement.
{"formula": "CsCeS3", "space_group": "C2/m", "property": "refractive index and optical absorption", "method": {"name": "r²SCAN+rVV10 by independent particles, moved to HSE06's gap, without excitons, local fields, phonons or spin–orbit coupling", "program": "dft", "known_error": "In our tests on 54 crystals with direct gaps over 1.2 eV, it missed the refractive index measured below the gap by 3% on average, while Abbe numbers were about a quarter too high, and absorption near the edge was often only half the measured."}, "notes": ["The onsets share the error of HSE06's gap. In our three tests on gaps that end in an empty f level, HSE06 without spin–orbit coupling lay 0 to 1.1 eV above the measured optical gap.", "Coordinates of k are in the reciprocal axes of the conventional cell.", "The remaining notes are on the crystal's structure and ground state.", "r²SCAN leaves the 4f electron of trivalent Ce at the Fermi level, which can make an insulator a metal. A partly filled 4f shell has several states in r²SCAN, and a calculation can end in one that is up to 0.1 eV per atom above the lowest."], "caution": "Some of these results are doubtful; see the notes after them.", "values": {"refractive_index_at_long_wavelengths": 2.54, "electronic_permittivity": 6.43, "refractive_index_at_589_nm": 2.26, "refractive_index_at_589_nm_by_polarisation": {"at 55° from a": 1.71, "at 21° from c": 2.45, "along b": 2.65}, "birefringence_at_long_wavelengths": 0.311, "birefringence_at_589_nm": 0.947, "abbe_number": null, "onset_of_direct_absorption_at_1_per_μm_eV": 1.43, "onset_above_band_gap_eV": 0.12, "onset_of_direct_absorption_at_10_per_μm_eV": 1.5, "direct_absorption_at_589_nm_per_μm": 13, "efficiency_of_an_ideal_solar_cell_0.5_μm_thick_by_direct_absorption_percent": 29.9}, "structure": {"cell": {"a": 17.676, "b": 4.151, "c": 9.886, "beta": 124.04}, "sites": [["Cs", "4i", 0.0973, 0, 0.2551], ["Ce", "4i", 0.3278, 0, 0.2232], ["S", "4i", 0.1504, 0, 0.9414], ["S", "4i", 0.2263, 0, 0.6758], ["S", "4i", 0.4809, 0, 0.5805]], "relaxed_in": "r²SCAN+rVV10", "starting_structure": "a calculated one from the Alexandria database"}, "ground_state": {"method": "r²SCAN+rVV10", "program": "dft", "energy_above_hull_meV_per_atom": 84, "magnetic_order": "none"}, "notes_on_the_results": {"notes": ["Every transition is moved up by 0.75 eV, which makes the least direct gap 1.36 eV, as in HSE06. The band gap in HSE06 is 1.30 eV, and without phonons nothing is absorbed between the two.", "The transition across r²SCAN+rVV10's least direct gap, at the zone-boundary point k = (1, 0, −0.5), is forbidden or nearly so: its Kane energy 2|p|²/m is under 0.01 eV. No transition at that point up to 3.0 eV higher has a mean Kane energy of 1 eV.", "The polarisations' onsets lie close together: their spread, from where one reaches 1 per μm to where all do, is 0.06 eV.", "Up to 8 eV, the mean ε₂, smoothed by 0.1 eV, has peaks of 4.4 at 1.9 eV and 3.9 at 2.9 eV.", "Light of 589 nm lies above the direct gap, so the index there is the real part of a complex one, which we haven't tested and which can change fast with the wavelength. The mean index rises by 0.0051 from 656 to 486 nm, for an Abbe number of 246.3, which doesn't count, since the crystal absorbs at or near those wavelengths.", "Sunlight (AM1.5G) offers 35.8 mA/cm² above the band gap of 1.30 eV, of which a film 500 nm thick on a mirror, with no reflection at its front, absorbs 32.4 by direct transitions. With only the radiative loss of a perfect absorber with that gap, a film's efficiency would be 29.9%. That is as uncertain as the absorption near the edge.", "The shift exceeds the gap that it corrects, so the strength of the absorption near the edge is uncertain. Local fields, which are strong in a molecule or a molecular ion, would lower the index most along its bonds, and can halve the birefringence. r²SCAN+rVV10 misplaces the f levels of Ce, so the transitions from or to them are unreliable.", "Spin–orbit coupling, which is left out, narrows the band gap by 0.10 eV, and may move the onsets by as much.", "The remaining notes are on the crystal's structure and ground state.", "At its size, the gap in r²SCAN+rVV10 is typically 20 to 40% too narrow, by our tests, and can be under half the real one.", "Its Ce comes out tetravalent, with no moment, which is doubtful in a compound without N, O, F or Cl: in our tests Ce was trivalent in all 30 such compounds that had a gap and a measured structure, though most of their formulas ask for that. So the real crystal, if it exists, may have moments on Ce, and then a narrower gap or none, whatever the method's usual error."]}, "run_times": {"this_property": ["HSE06 single point with band energies (10 atoms, 81 k-points, bands at 8 k-points): 5.0 min on 16 vCPUs (Intel Xeon).", "r²SCAN+rVV10 single point with independent-particle optics (10 atoms, 120 k-points, 116 bands, k·p interpolation between the k-points): 1.7 min on 4 vCPUs (Intel Xeon).", "r²SCAN+rVV10 single point with independent-particle optics (10 atoms, 120 k-points, 1 k-point for the optics, 41 empty bands): 44 s on 4 vCPUs (Intel Xeon).", "Together these used 89 vCPU-minutes."]}}